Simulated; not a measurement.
{"material": "Ca2In", "space_group": "Pnma (62)", "method": "Plane-wave PAW DFT in our DFT code, on a perfect, fully ordered crystal, which may really be disordered, or stable only at another pressure or temperature. The main method, r²SCAN, relaxed it at 0 K within its space group, and searched its primitive cell for a lower electronic or magnetic state. Its Fermi surface is in r²SCAN, PBEsol, LAK (the meta-GGA of Lebeda, Aschebrock and Kümmel), HSE06 and r²SCAN with spin–orbit coupling, all from that structure and any moments, with no further search. Spin–orbit coupling is left out unless it's named. The interpolated bands were cut into sheets at a row of energies, for a thermal mean at 295 K, and Chambers's formula was summed over the electrons' semiclassical orbits on them, without magnetic breakdown. Except in any section on phonons, the scattering isn't calculated. Every state is assumed to have either the same mean free path λ or the same relaxation time, whose size then cancels from the weak-field Hall coefficient. In r²SCAN, PBEsol and r²SCAN with spin–orbit coupling the sheets are the program's coarser ones, since the run with the usual ones failed. The Hall tensors for assumed scattering in r²SCAN, PBEsol and r²SCAN with spin–orbit coupling, at 295 K, and any bands' parts of them, come instead from further runs, in which our own code summed the weak-field limit of Chambers's formula over the sheets' triangles, with no orbits. Those sheets were cut at the usual accuracy.", "definitions": "The Hall tensor R is that of E = (R B) × J, and is negative for electrons. Its mean is a third of its trace. The Hall density is 1/|eR|, from that mean, and counts the carriers only for a single round pocket. ρλ is the resistivity times an equal path, and its mean is that of the mean conductivity. The Hall mobility is the size of the mean R over the mean resistivity, so in an anisotropic metal it mixes directions. It's left out where the anisotropy is extreme, or puts it above the mobility for every choice of axes. The ballistic conductance is per area of the named plane. x lies along a, y in the plane of a and b, and z at right angles to both.", "tests": "Our tests, as shares of a Hall tensor's largest component (or of 0.5e-10 m³/C, if that is more), for assumed scattering: in the main method, finer meshes and sheets moved about 4,000 metals' tensors at 0 K by a median 0.3%, about one in 100 by over 10%, and the worst by 56%. Our own sum over the triangles stands in for the orbits where the usual sheets failed, where ρλ differs over tenfold between directions, or where the tensors at 0 and 295 K lie very far apart. In PBEsol, VASP with BoltzTraP2 repeated 131 cells of up to 8 atoms within a median 2.5% for equal paths and 5% for equal times, though a tenth were over about 20% off, and the worst 73%. The finer settings moved the mean transverse magnetoresistance at 100 T nm by a median 0.3% of itself and up to 20%, where it's over 0.001%. HSE06's k-mesh is twice as coarse as the others', and neither it nor the phonons' meshes were tested.", "lab_check": "Our Hall coefficients missed their lab check, which was fixed beforehand for equal paths. In 15 nonmagnetic compounds at room temperature, two of them silicides and none an aluminide, the main method's differed from the measured ones by a median 59%, with one sign wrong, and 5 of 14 elements' signs were wrong too. For equal times the compounds' differed by 57%, with no sign wrong. With the phonons' own scattering they differed by 39%, with no sign wrong, in the 14 that gave a value. Most of the measurements are of films or were read off figures, and three doubtful ones were left out. Other studies of three of our worst misses, which we looked for only afterwards, differ from those used by up to tenfold and lie nearer to ours, so these figures may overstate our errors up to twofold.", "series": ["The Ca–In system: Hall coefficients", "Crystals in Pnma with 4+4 Ca and 4 X in the primitive cell: Hall coefficients"], "doubts": ["Some of these results are doubtful; see the notes after them."], "with_the_phonons'_scattering": "Its phonons weren't calculated, so its stability is unchecked too.", "Hall_coefficient_at_295_K_for_assumed_scattering_1e-10_m3_C": {"r²SCAN": {"equal_mean_free_paths": {"field along a": -5.49, "field along b": -6.27, "field along c": -1.98, "mean": -4.58}, "equal_relaxation_times": {"field along a": -12.5, "field along b": -7.39, "field along c": -11.7, "mean": -10.5}}, "PBEsol": {"equal_mean_free_paths": {"field along a": -4.07, "field along b": -9.02, "field along c": -3.36, "mean": -5.48}, "equal_relaxation_times": {"field along a": -12.5, "field along b": -10.8, "field along c": -13.7, "mean": -12.3}}, "LAK": {"equal_mean_free_paths": {"field along a": -2.8, "field along b": -6.17, "field along c": -0.697, "mean": -3.22}, "equal_relaxation_times": {"field along a": -7.56, "field along b": -6.05, "field along c": -8.73, "mean": -7.45}}, "HSE06": {"equal_mean_free_paths": {"field along a": -5.82, "field along b": -0.442, "field along c": -2.94, "mean": -3.07}, "equal_relaxation_times": {"field along a": -9.55, "field along b": -1.77, "field along c": -12.2, "mean": -7.83}}, "r²SCAN with spin–orbit coupling": {"equal_mean_free_paths": {"field along a": -0.327, "field along b": -8.5, "field along c": -0.217, "mean": -3.02}, "equal_relaxation_times": {"field along a": -1.92, "field along b": -8.54, "field along c": -9.03, "mean": -6.5}}}, "its_mean_for_equal_paths": {"sign": "All 5 methods with a value have it negative, though they share that assumption.", "range_across_methods_1e-10_m3_C": 2.46, "as_percent_of_their_mean_size": 64.0}, "from_that_mean": {"r²SCAN": {"sign": "as of electrons", "Hall_density_1e22_per_cm3": 1.36, "Hall_density_per_atom": 0.438, "Hall_mobility_for_each_nm_of_path_cm2_V_s": 1.14}, "PBEsol": {"sign": "as of electrons", "Hall_density_1e22_per_cm3": 1.14, "Hall_density_per_atom": 0.366, "Hall_mobility_for_each_nm_of_path_cm2_V_s": 1.49}, "LAK": {"sign": "as of electrons", "Hall_density_1e22_per_cm3": 1.94, "Hall_density_per_atom": 0.622, "Hall_mobility_for_each_nm_of_path_cm2_V_s": 0.862}, "HSE06": {"sign": "as of electrons", "Hall_density_1e22_per_cm3": 2.03, "Hall_density_per_atom": 0.654, "Hall_mobility_for_each_nm_of_path_cm2_V_s": 0.724}, "r²SCAN with spin–orbit coupling": {"sign": "as of electrons", "Hall_density_1e22_per_cm3": 2.07, "Hall_density_per_atom": 0.665, "Hall_mobility_for_each_nm_of_path_cm2_V_s": 0.66}}, "by_band_in_r²SCAN_for_equal_paths": {"about": "The bands near the Fermi level, upwards in energy, but for those with next to no part. Two that a screw axis sticks together on a face of the zone count as one.", "bands": [{"percent_of_the_conductivity": 0.0, "part_of_the_mean_Hall_coefficient_1e-10_m3_C": 0.011}, {"percent_of_the_conductivity": 49.7, "part_of_the_mean_Hall_coefficient_1e-10_m3_C": 14.5}, {"percent_of_the_conductivity": 50.3, "part_of_the_mean_Hall_coefficient_1e-10_m3_C": -19.0}]}, "magnetoresistance": {"about": "The rise of the resistivity in a field, in % and to no finer than 0.001, for equal paths. It depends only on the field times the path. A mean is over fields and currents along x, y and z. These values have no lab check.", "transverse_mean": {"r²SCAN": {"100 T nm": 3.5, "1000 T nm": 96.0}, "PBEsol": {"100 T nm": 3.6, "1000 T nm": 93.0}, "LAK": {"100 T nm": 3.5, "1000 T nm": 94.0}, "HSE06": {"100 T nm": 3.5, "1000 T nm": 96.0}, "r²SCAN with spin–orbit coupling": {"100 T nm": 4.1, "1000 T nm": 110.0}}, "longitudinal_mean": {"r²SCAN": {"100 T nm": 1.5, "1000 T nm": 26.0}, "PBEsol": {"100 T nm": 1.6, "1000 T nm": 27.0}, "LAK": {"100 T nm": 1.5, "1000 T nm": 24.0}, "HSE06": {"100 T nm": 1.7, "1000 T nm": 28.0}, "r²SCAN with spin–orbit coupling": {"100 T nm": 1.2, "1000 T nm": 17.0}}, "in_r²SCAN_at_100_T_nm": {"field along x": {"current along x": 1.5, "current along y": 3.3, "current along z": 4.0}, "field along y": {"current along x": 3.0, "current along y": 1.2, "current along z": 3.5}, "field along z": {"current along x": 3.7, "current along y": 3.4, "current along z": 2.0}}}, "Fermi_surface": {"r²SCAN": {"rho_lambda_1e-16_ohm_m2": {"along a": 35.8, "along b": 32.4, "along c": 64.2, "mean": 40.3}, "mean_speed_1e5_m_s": 3.06, "ballistic_conductance_1e15_S_m2": {"(001)": 0.14, "(100)": 0.206, "(010)": 0.217, "(110)": 0.206, "(101)": 0.181, "(011)": 0.2, "(111)": 0.197}}, "PBEsol": {"rho_lambda_1e-16_ohm_m2": {"along a": 34.7, "along b": 27.5, "along c": 61.0, "mean": 36.7}, "mean_speed_1e5_m_s": 2.81, "ballistic_conductance_1e15_S_m2": {"(001)": 0.149, "(100)": 0.217, "(010)": 0.249, "(110)": 0.231, "(101)": 0.191, "(011)": 0.227, "(111)": 0.221}}, "LAK": {"rho_lambda_1e-16_ohm_m2": {"along a": 35.6, "along b": 28.2, "along c": 59.8, "mean": 37.4}, "mean_speed_1e5_m_s": 3.24, "ballistic_conductance_1e15_S_m2": {"(001)": 0.15, "(100)": 0.212, "(010)": 0.243, "(110)": 0.226, "(101)": 0.188, "(011)": 0.222, "(111)": 0.217}}, "HSE06": {"rho_lambda_1e-16_ohm_m2": {"along a": 34.3, "along b": 38.7, "along c": 63.2, "mean": 42.3}, "mean_speed_1e5_m_s": 3.99, "ballistic_conductance_1e15_S_m2": {"(001)": 0.14, "(100)": 0.209, "(010)": 0.193, "(110)": 0.189, "(101)": 0.181, "(011)": 0.179, "(111)": 0.182}}, "r²SCAN with spin–orbit coupling": {"rho_lambda_1e-16_ohm_m2": {"along a": 39.6, "along b": 38.4, "along c": 69.8, "mean": 45.7}, "mean_speed_1e5_m_s": 2.92, "ballistic_conductance_1e15_S_m2": {"(001)": 0.126, "(100)": 0.184, "(010)": 0.185, "(110)": 0.18, "(101)": 0.163, "(011)": 0.172, "(111)": 0.173}}}, "at_0_K": {"Hall_coefficient_1e-10_m3_C": {"r²SCAN": {"equal_mean_free_paths": {"field along a": -10.7, "field along b": -10.9, "field along c": -5.95, "mean": -9.2}, "equal_relaxation_times": {"field along a": -20.6, "field along b": -9.19, "field along c": -14.8, "mean": -14.9}}, "HSE06": {"equal_mean_free_paths": {"field along a": -7.7, "field along b": -0.784, "field along c": -7.5, "mean": -5.33}, "equal_relaxation_times": {"field along a": -12.3, "field along b": -0.693, "field along c": -13.4, "mean": -8.77}}, "r²SCAN with spin–orbit coupling": {"equal_mean_free_paths": {"field along a": -8.0, "field along b": -9.51, "field along c": -0.463, "mean": -5.99}, "equal_relaxation_times": {"field along a": -3.7, "field along b": -9.24, "field along c": -9.02, "mean": -7.32}}}, "largest_change_of_a_component_with_finer_meshes_and_sheets_in_r²SCAN": {"equal_mean_free_paths": {"1e-10_m3_C": 0.026, "percent_of_the_largest_component": 0.2}, "equal_relaxation_times": {"1e-10_m3_C": 0.023, "percent_of_the_largest_component": 0.1}}}, "copper_calculated_likewise": {"Hall_coefficient_at_295_K_1e-10_m3_C": {"with_the_phonons'_scattering": {"r²SCAN": -0.399, "PBEsol": -0.389, "RPBE": -0.477}, "equal_mean_free_paths": {"r²SCAN": -0.357, "PBEsol": -0.358, "LAK": -0.35, "HSE06": -0.375}, "equal_relaxation_times": {"r²SCAN": -0.452, "PBEsol": -0.453, "LAK": -0.444, "HSE06": -0.472}}, "transverse_magnetoresistance_at_100_T_nm_percent": {"r²SCAN": 0.027, "PBEsol": 0.027, "LAK": 0.027, "HSE06": 0.028}}, "structure_in_r²SCAN": {"conventional_cell": {"lengths_A": [7.244, 5.3635, 9.9218], "angles_deg": [90.0, 90.0, 90.0]}, "primitive_vectors_A": [[7.244, 0.0, 0.0], [0.0, 5.3635, 0.0], [0.0, 0.0, 9.9218]], "fractional_sites": [["Ca", 0.0326, 0.25, 0.2011], ["Ca", 0.4674, 0.75, 0.7011], ["Ca", 0.9674, 0.75, 0.7989], ["Ca", 0.5326, 0.25, 0.2989], ["Ca", 0.1741, 0.25, 0.5668], ["Ca", 0.3259, 0.75, 0.0668], ["Ca", 0.8259, 0.75, 0.4332], ["Ca", 0.6741, 0.25, 0.9332], ["In", 0.2256, 0.25, 0.8894], ["In", 0.2744, 0.75, 0.3894], ["In", 0.7744, 0.75, 0.1106], ["In", 0.7256, 0.25, 0.6106]]}, "notes_on_the_results": {"doubts": ["In HSE06 the program warned of a possible lower state, with a gap or unpaired spins, though true metals can get that warning too. None was searched for.", "In r²SCAN its bands' parts of the mean Hall coefficient for equal paths nearly cancel, so unequal scattering could change even its sign.", "In r²SCAN the Hall tensor's terms change sharply with energy, which our row of energies may not resolve, so at 295 K it may be 10% off or more."]}, "run_times": ["r²SCAN relaxation of the crystal, with a search for lower electronic states, in our DFT code (12 atoms): 699 s on 32 vCPUs (Intel Xeon).", "r²SCAN Fermi sheets at 295 K, with their orbits in a magnetic field, in our DFT code, in which at least one calculation stopped for want of memory: 75 s on 16 vCPUs (AMD EPYC).", "r²SCAN Fermi sheets at 295 K, with their orbits in a magnetic field, in our DFT code (12 atoms): 125 s on 16 vCPUs (Intel Xeon).", "r²SCAN Fermi sheets at 0 K, with their orbits in a magnetic field, in our DFT code, 2 runs (12 atoms): 34 to 101 s each on 16 vCPUs (Intel Xeon).", "PBEsol Fermi sheets at 295 K, with their orbits in a magnetic field, in our DFT code, in which at least one calculation stopped for want of memory: 233 s on 16 vCPUs (Intel Xeon).", "PBEsol Fermi sheets at 295 K, with their orbits in a magnetic field, in our DFT code (12 atoms): 52 s on 16 vCPUs (Intel Xeon).", "LAK Fermi sheets at 295 K, with their orbits in a magnetic field, in our DFT code (12 atoms): 264 s on 16 vCPUs (Intel Xeon).", "HSE06 Fermi sheets at 295 K, with their orbits in a magnetic field, in our DFT code (12 atoms): 298 s on 16 vCPUs (AMD EPYC).", "HSE06 Fermi sheets at 0 K, with their orbits in a magnetic field, in our DFT code (12 atoms): 120 s on 16 vCPUs (Intel Xeon).", "r²SCAN with spin–orbit coupling Fermi sheets at 295 K, with their orbits in a magnetic field, in our DFT code, in which at least one calculation stopped for want of memory: 642 s on 16 vCPUs (Intel Xeon).", "r²SCAN with spin–orbit coupling Fermi sheets at 295 K, with their orbits in a magnetic field, in our DFT code (12 atoms): 97 s on 16 vCPUs (AMD EPYC).", "r²SCAN with spin–orbit coupling Fermi sheets at 0 K, with their orbits in a magnetic field, in our DFT code (12 atoms): 260 s on 16 vCPUs (Intel Xeon).", "r²SCAN Fermi sheets at 295 K, for the sum over their triangles, in our DFT code (12 atoms): 342 s on 16 vCPUs (Intel Xeon).", "PBEsol Fermi sheets at 295 K, for the sum over their triangles, in our DFT code (12 atoms): 594 s on 16 vCPUs (Intel Xeon).", "r²SCAN with spin–orbit coupling Fermi sheets at 295 K, for the sum over their triangles, in our DFT code (12 atoms): 1,373 s on 16 vCPUs (Intel Xeon)."]}